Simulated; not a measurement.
{"series": "Core levels after adsorption of AsH3 on metals with adsorbed O", "what_changes": "the metal, with its usual cover of O", "about": "These values are gathered from the members' own records, and the series may have further members that aren't given here. A pair of members is compared in the methods that have both. The methods disagree on it if two put it in opposite orders, each by more than any stated margin, and it's otherwise too close to tell if one is within that margin. Signs are counted likewise. A percentage is null where the mean size is within the margin. Agreement between methods doesn't show that they're right.", "quantities": [{"quantity": "As 3d5/2 binding energy from the Fermi level, in eV", "methods_and_checks": ["Plane-wave PAW DFT in VASP 6.6.1, as the difference of total energies with and without a core hole, corrected on a surface for the hole's periodic images. Each functional takes the same structure, which r²SCAN+rVV10 in our DFT code relaxed, mostly from a learned potential's proposal. Each element's binding energies are tied to one measured line, so the functionals' agreement on their size shows little, and it's their changes between members that test them. The runs have a frozen core, and on our test molecules r²SCAN's 2p shifts of Al, Si, P and S were on average 6 to 7% larger than all-electron PySCF's, by up to 0.6 eV, and some metals' were off by as large a share or more. A small shift whose initial- and final-state parts nearly cancel can be off by a larger one. A member with unlike atoms of an element gives the sort that its note names. Unless the quantity names an element, that atom can be of another element from one member to the next, as the one that binds comes first. Outside metals each face has its own zero, its vacuum level, so a change of binding energy between faces includes that of their potentials, and spectra wouldn't show it as it stands. Members can differ in their site and coverage, and their own records have the known errors."], "members": [{"member": "Mo(110), with half a layer of O in threefold hollows (2×1)", "note": "3d5/2 of As in AsH3, bonded to 3 H, and to Mo of the surface; its sort is unchecked against measurements", "r²SCAN": 42.62, "RPBE": 42.61, "PBEsol": 42.52}, {"member": "Ru(0001), with a quarter layer of O in hcp hollows (2×2)", "note": "3d5/2 of As in AsH3, bonded to 3 H, and to Ru of the surface; its sort is unchecked against measurements", "r²SCAN": 42.36, "RPBE": 42.37, "PBEsol": 42.28}, {"member": "Ir(111), with a quarter layer of O in fcc hollows (2×2)", "note": "3d5/2 of As in AsH3, bonded to 3 H, and to Ir of the surface; its sort is unchecked against measurements", "r²SCAN": 42.49, "RPBE": 42.51, "PBEsol": 42.42}], "agreement": {"margin": 0.1, "all methods": {"on_each_member's_sign": {"agree": 3, "disagree": 0}, "on_each_pair's_order": {"agree": 2, "disagree": 0, "too_close_to_tell": 1}}, "RPBE against r²SCAN": {"on_each_member's_sign": {"agree": 3, "disagree": 0}, "on_each_pair's_order": {"agree": 2, "disagree": 0, "too_close_to_tell": 1}, "mean_difference": 0.00667, "mean_absolute_difference_as_percent_of_the_mean_size": 0.0, "mean_absolute_difference_in_changes_between_members_as_percent_of_their_mean_size": 11.5}, "PBEsol against r²SCAN": {"on_each_member's_sign": {"agree": 3, "disagree": 0}, "on_each_pair's_order": {"agree": 2, "disagree": 0, "too_close_to_tell": 1}, "mean_difference": -0.0833, "mean_absolute_difference_as_percent_of_the_mean_size": 0.2, "mean_absolute_difference_in_changes_between_members_as_percent_of_their_mean_size": 11.5}}}, {"quantity": "shift from free AsH3's As bonded to 3 H, in eV", "methods_and_checks": ["Plane-wave PAW DFT in VASP 6.6.1, as the difference of total energies with and without a core hole, corrected on a surface for the hole's periodic images. Each functional takes the same structure, which r²SCAN+rVV10 in our DFT code relaxed, mostly from a learned potential's proposal. Each element's binding energies are tied to one measured line, so the functionals' agreement on their size shows little, and it's their changes between members that test them. The runs have a frozen core, and on our test molecules r²SCAN's 2p shifts of Al, Si, P and S were on average 6 to 7% larger than all-electron PySCF's, by up to 0.6 eV, and some metals' were off by as large a share or more. A small shift whose initial- and final-state parts nearly cancel can be off by a larger one. A member with unlike atoms of an element gives the sort that its note names. Unless the quantity names an element, that atom can be of another element from one member to the next, as the one that binds comes first. Outside metals each face has its own zero, its vacuum level, so a change of binding energy between faces includes that of their potentials, and spectra wouldn't show it as it stands. Members can differ in their site and coverage, and their own records have the known errors."], "members": [{"member": "Mo(110), with half a layer of O in threefold hollows (2×1)", "note": "3d5/2 of As in AsH3, bonded to 3 H, and to Mo of the surface; counted from free AsH3's As bonded to 3 H; its sort is unchecked against measurements", "r²SCAN": -1.23, "RPBE": -1.4, "PBEsol": -1.23}, {"member": "Ru(0001), with a quarter layer of O in hcp hollows (2×2)", "note": "3d5/2 of As in AsH3, bonded to 3 H, and to Ru of the surface; counted from free AsH3's As bonded to 3 H; its sort is unchecked against measurements", "r²SCAN": -1.38, "RPBE": -1.53, "PBEsol": -1.32}, {"member": "Ir(111), with a quarter layer of O in fcc hollows (2×2)", "note": "3d5/2 of As in AsH3, bonded to 3 H, and to Ir of the surface; counted from free AsH3's As bonded to 3 H; its sort is unchecked against measurements", "r²SCAN": -0.75, "RPBE": -0.94, "PBEsol": -0.75}], "agreement": {"margin": 0.1, "all methods": {"on_each_member's_sign": {"agree": 3, "disagree": 0}, "on_each_pair's_order": {"agree": 2, "disagree": 0, "too_close_to_tell": 1}}, "RPBE against r²SCAN": {"on_each_member's_sign": {"agree": 3, "disagree": 0}, "on_each_pair's_order": {"agree": 3, "disagree": 0}, "mean_difference": -0.17, "mean_absolute_difference_as_percent_of_the_mean_size": 15.2, "mean_absolute_difference_in_changes_between_members_as_percent_of_their_mean_size": 6.3}, "PBEsol against r²SCAN": {"on_each_member's_sign": {"agree": 3, "disagree": 0}, "on_each_pair's_order": {"agree": 2, "disagree": 0, "too_close_to_tell": 1}, "mean_difference": 0.02, "mean_absolute_difference_as_percent_of_the_mean_size": 1.8, "mean_absolute_difference_in_changes_between_members_as_percent_of_their_mean_size": 9.5}}}, {"quantity": "shift from the substrate's own line, of a surface atom that the species has changed, in eV", "methods_and_checks": ["Plane-wave PAW DFT in VASP 6.6.1, as the difference of total energies with and without a core hole, corrected on a surface for the hole's periodic images. Each functional takes the same structure, which r²SCAN+rVV10 in our DFT code relaxed, mostly from a learned potential's proposal. Each element's binding energies are tied to one measured line, so the functionals' agreement on their size shows little, and it's their changes between members that test them. The runs have a frozen core, and on our test molecules r²SCAN's 2p shifts of Al, Si, P and S were on average 6 to 7% larger than all-electron PySCF's, by up to 0.6 eV, and some metals' were off by as large a share or more. A small shift whose initial- and final-state parts nearly cancel can be off by a larger one. A member with unlike atoms of an element gives the sort that its note names. Unless the quantity names an element, that atom can be of another element from one member to the next, as the one that binds comes first. Outside metals each face has its own zero, its vacuum level, so a change of binding energy between faces includes that of their potentials, and spectra wouldn't show it as it stands. Members can differ in their site and coverage, and their own records have the known errors."], "members": [{"member": "Mo(110), with half a layer of O in threefold hollows (2×1)", "note": "3d5/2 of surface Mo bonded to O and 10 Mo, and to As of the species; its sort is unchecked against measurements", "r²SCAN": 0.07, "RPBE": 0.04, "PBEsol": 0.04}, {"member": "Ru(0001), with a quarter layer of O in hcp hollows (2×2)", "note": "3d5/2 of surface Ru bonded to 9 Ru, and to As of the species; its sort is unchecked against measurements", "r²SCAN": -0.36, "RPBE": -0.34, "PBEsol": -0.33}, {"member": "Ir(111), with a quarter layer of O in fcc hollows (2×2)", "note": "4f7/2 of surface Ir bonded to 9 Ir, and to As of the species; its sort is unchecked against measurements", "r²SCAN": -0.29, "RPBE": -0.3, "PBEsol": -0.3}], "agreement": {"margin": 0.1, "all methods": {"on_each_member's_sign": {"agree": 2, "disagree": 0, "too_close_to_tell": 1}, "on_each_pair's_order": {"agree": 2, "disagree": 0, "too_close_to_tell": 1}}, "RPBE against r²SCAN": {"on_each_member's_sign": {"agree": 2, "disagree": 0, "too_close_to_tell": 1}, "on_each_pair's_order": {"agree": 2, "disagree": 0, "too_close_to_tell": 1}, "mean_difference": -0.00667, "mean_absolute_difference_as_percent_of_the_mean_size": 8.3, "mean_absolute_difference_in_changes_between_members_as_percent_of_their_mean_size": 11.6}, "PBEsol against r²SCAN": {"on_each_member's_sign": {"agree": 2, "disagree": 0, "too_close_to_tell": 1}, "on_each_pair's_order": {"agree": 2, "disagree": 0, "too_close_to_tell": 1}, "mean_difference": -0.00333, "mean_absolute_difference_as_percent_of_the_mean_size": 9.7, "mean_absolute_difference_in_changes_between_members_as_percent_of_their_mean_size": 14.0}}}]}